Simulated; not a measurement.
{"formula": "ZrAgAu2", "space_group": "Pmmn", "property": "optical response and colour of a metal", "method": {"name": "r²SCAN", "program": "dft", "known_error": "In our tests on 21 metals, its reflectance near 633 nm missed the measured one by 4 percentage points in the median, but by 19 to 28 in copper, TiN and AuAl₂, and in an earlier test by 38 in VN."}, "notes": ["The spectrum is that of independent particles, without local fields or spin–orbit coupling. The free electrons' damping isn't calculated, but taken as 0.1 eV. The transitions between bands are smeared by 0.1 eV, and their lifetimes, which would smooth peaks and dips, are left out.", "A reflectance is a flat surface's at normal incidence, and the colour is that of its mirror reflection in daylight. They and ε are means over polarisations. The film is free-standing and has that mean ε, and the sunlight is AM1.5G. The sphere is far smaller than the wavelength, and a value for a range is a mean over photon energy.", "r²SCAN puts the filled d bands of Ag and Au too high, so any transitions from them begin too low, in a true metal by some tenths of an eV.", "The lowest plasmon is taken as the first energy at which ε₁ rises through zero with an ε₂ under 2, or under 5 if that zero is sharp. The strongest peak of energy loss can lie far higher. Over 8 eV ε₁ often grazes zero, so the plasmon can be many eV wide, and another zero could have counted. Its energy hasn't been tested against measurement."], "structure": {"origin_choice": 2, "cell": {"a": 4.808, "b": 6.3, "c": 4.829}, "sites": [["Zr", "2a", 0.25, 0.25, 0.182], ["Ag", "2b", 0.25, 0.75, 0.1877], ["Au", "4e", 0.25, 0.5049, 0.6856]], "relaxed_in": "r²SCAN", "starting_structure": "a calculated one from the Alexandria database"}, "values": {"unscreened_plasma_energy_of_free_electrons_eV": 4.54, "least_unscreened_plasma_energy_over_polarisations_eV": 3.83, "polarisation_of_plasmon_and_onset": "along b", "lowest_plasmon_eV": 11.37, "interband_onset_eV": null, "reflectance_percent": {"450 nm": 47, "550 nm": 56, "633 nm": 54, "650 nm": 55}, "permittivity_at_633_nm": {"ε1": -1.1, "ε2": 19}, "interband_ε2": {"0.5 eV": 56, "0.75 eV": 33, "1 eV": 27, "1.25 eV": 23, "1.5 eV": 19, "2 eV": 19, "3 eV": 7.5, "5 eV": 12}, "plasmonic_quality_−ε1/ε2_at_633_nm": 0.06, "colour_CIELAB": {"L*": 79, "a*": -4, "b*": 8, "C*": 9}, "sunlight_absorbed_by_an_opaque_piece_percent": 42, "daylight_through_a_10_nm_film_percent": 26, "width_of_hyperbolic_range_eV": 0.0, "absorption_of_a_small_sphere_in_water_um2_per_um3": {"400 to 700 nm": 21, "700 to 1350 nm": 5.7}, "mean_interband_ε2_from_800_to_2500_nm": 29}, "ground_state": {"method": "r²SCAN", "program": "dft", "energy_above_hull_meV_per_atom": 37, "magnetic_order": "none"}, "notes_on_the_results": {"notes": ["The free electrons' plasma energy is 4.54 eV (3.8 along a, 5.4 along b and 4.3 along c). The plasmon is given for light polarised along b, where the crystal conducts best. That polarisation's ε₁ first rises through zero at 3.13 eV, but with an ε₂ of 6.2 that is too damped to count as a plasmon. The lowest zero that is sharp, or has little loss, is the plasmon at 11.37 eV.", "Up to 8 eV, the mean ε₂ of the transitions between bands has a local peak of 14 at 4.8 eV. For light polarised along b, the ε₂ of the transitions between bands is already over 1 at 0.3 eV, the lowest energy that is looked at, so no onset is given. A clear window, in which it stays under 1 just above the plasmon, is looked for only where the plasmon lies under 5 eV.", "At 633 nm, by axis, ε is −0.24 + 19i along a, −4.0 + 12i along b and 0.79 + 25i along c. Depending on the polarisation, it reflects 53% along a, 53% along b and 57% along c, a contrast of 4 points.", "Between 0.5 and 5 eV, a small sphere of it in water absorbs with its most prominent peak at 2.96 eV, where its cross-section for each volume is 35 μm² per μm³ and ε is −1.9 + 6.9i for the polarisation that absorbs most. By 5 eV that cross-section has risen further, to 44. The sphere's plasmon needs ε₁ near −3.5 and a small ε₂.", "From 1.02 eV to 2.01 eV, ε₁ is negative for one polarisation and positive for another, and that is the widest of several such stretches. But to count as hyperbolic it has to be larger in size than ε₂ in both, and no such range is 0.05 eV wide. Within that stretch it comes nearest at 1.44 eV, where ε is −5.4 + 18i along a, −14 + 19i along b and 8.2 + 24i along c."]}, "run_times": {"this_property": ["r²SCAN single point with independent-particle optics (8 atoms, 392 k-points, 196-point k-mesh for the optics, 125 bands, k·p interpolation between the k-points): 85 s on 4 vCPUs (AMD EPYC)."]}}